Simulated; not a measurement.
{"series": "3.69 guests per nm² at the asymmetric 52.2° boundary (3 -4 0)/(2 -11 10) (Σ75) of Rh (fcc)", "what_changes": "the guest", "about": "These values are gathered from the members' own records, and the series may have further members that aren't given here. A pair of members is compared in the methods that have both. The methods disagree on it if two put it in opposite orders, each by more than any stated margin, and it's otherwise too close to tell if one is within that margin. Signs are counted likewise. A percentage is null where the mean size is within the margin. Agreement between methods doesn't show that they're right.", "quantities": [{"quantity": "the added specific resistance at 300 K, in fΩ m²", "methods_and_checks": ["Plane-wave DFT, of one flat boundary in a small repeat, which r²SCAN relaxed from learned potentials' proposals. Clean, it has about 0.41 fΩ m² in r²SCAN. A resistance is from the Landauer transmission, and leaves out the perfect crystals' ballistic one. We found no usable measurement of what a known amount of an impurity adds to a boundary's resistance. On elemental metals' clean boundaries this method missed its lab check, as in earlier studies, since real polycrystals resisted up to several times as much. These energies haven't been compared with measurements."], "members": [{"member": "C", "r²SCAN": 0.062, "PBEsol": 0.059, "LAK": 0.066}, {"member": "Cl", "note": "The host has changed its form, which the added resistance includes. With the guests taken out again, r²SCAN relaxes it to 3.40 eV a repeat above the clean form, where it has 0.446 fΩ m² against the clean form's 0.414.", "r²SCAN": 0.103, "PBEsol": 0.087, "LAK": 0.12}, {"member": "F", "note": "The host has changed its form, which the added resistance includes. With the guests taken out again, r²SCAN relaxes it to 2.64 eV a repeat above the clean form, where it has 0.463 fΩ m² against the clean form's 0.414.", "r²SCAN": 0.133, "PBEsol": 0.12, "LAK": 0.144}, {"member": "H", "r²SCAN": 0.014, "PBEsol": 0.014, "LAK": 0.015}, {"member": "N", "note": "The host has changed its form, which the added resistance includes. With the guests taken out again, r²SCAN relaxes it to 0.35 eV a repeat above the clean form, where it has 0.426 fΩ m² against the clean form's 0.414. Fewer than two of the independent searches ended on a form that r²SCAN puts within 0.03 J/m² of this one, so a lower one may well exist.", "r²SCAN": 0.092, "PBEsol": 0.089, "LAK": 0.097}, {"member": "O", "note": "The host has changed its form, which the added resistance includes. With the guests taken out again, r²SCAN relaxes it to 0.38 eV a repeat above the clean form, where it has 0.433 fΩ m² against the clean form's 0.414. Fewer than two of the independent searches ended on a form that r²SCAN puts within 0.03 J/m² of this one, so a lower one may well exist.", "r²SCAN": 0.079, "PBEsol": 0.068, "LAK": 0.092}, {"member": "S", "r²SCAN": 0.117, "PBEsol": 0.111, "LAK": 0.124}], "agreement": {"margin": 0.006, "all methods": {"on_each_member's_sign": {"agree": 7, "disagree": 0}, "on_each_pair's_order": {"agree": 18, "disagree": 0, "too_close_to_tell": 3}}, "PBEsol against r²SCAN": {"on_each_member's_sign": {"agree": 7, "disagree": 0}, "on_each_pair's_order": {"agree": 20, "disagree": 0, "too_close_to_tell": 1}, "mean_difference": -0.00743, "mean_absolute_difference_as_percent_of_the_mean_size": 8.7, "mean_absolute_difference_in_changes_between_members_as_percent_of_their_mean_size": 15.5}, "LAK against r²SCAN": {"on_each_member's_sign": {"agree": 7, "disagree": 0}, "on_each_pair's_order": {"agree": 19, "disagree": 0, "too_close_to_tell": 2}, "mean_difference": 0.00829, "mean_absolute_difference_as_percent_of_the_mean_size": 9.7, "mean_absolute_difference_in_changes_between_members_as_percent_of_their_mean_size": 14.7}}}, {"quantity": "the segregation energy from the bulk, in eV for each guest, which favours the boundary if negative", "methods_and_checks": ["Plane-wave DFT, of one flat boundary in a small repeat, which r²SCAN relaxed from learned potentials' proposals. Clean, it has about 0.41 fΩ m² in r²SCAN. A resistance is from the Landauer transmission, and leaves out the perfect crystals' ballistic one. We found no usable measurement of what a known amount of an impurity adds to a boundary's resistance. On elemental metals' clean boundaries this method missed its lab check, as in earlier studies, since real polycrystals resisted up to several times as much. These energies haven't been compared with measurements."], "members": [{"member": "C", "r²SCAN": -0.74, "PBEsol": -0.71, "RPBE": -0.58}, {"member": "Cl", "note": "The host has changed its form, which the added resistance includes. With the guests taken out again, r²SCAN relaxes it to 3.40 eV a repeat above the clean form, where it has 0.446 fΩ m² against the clean form's 0.414.", "r²SCAN": -2.6, "PBEsol": -2.49, "RPBE": -2.38}, {"member": "F", "note": "The host has changed its form, which the added resistance includes. With the guests taken out again, r²SCAN relaxes it to 2.64 eV a repeat above the clean form, where it has 0.463 fΩ m² against the clean form's 0.414.", "r²SCAN": -2.23, "PBEsol": -2.29, "RPBE": -2.09}, {"member": "H", "r²SCAN": -0.39, "PBEsol": -0.34, "RPBE": -0.31}, {"member": "N", "note": "The host has changed its form, which the added resistance includes. With the guests taken out again, r²SCAN relaxes it to 0.35 eV a repeat above the clean form, where it has 0.426 fΩ m² against the clean form's 0.414. Fewer than two of the independent searches ended on a form that r²SCAN puts within 0.03 J/m² of this one, so a lower one may well exist.", "r²SCAN": -1.34, "PBEsol": -1.25, "RPBE": -1.19}, {"member": "O", "note": "The host has changed its form, which the added resistance includes. With the guests taken out again, r²SCAN relaxes it to 0.38 eV a repeat above the clean form, where it has 0.433 fΩ m² against the clean form's 0.414. Fewer than two of the independent searches ended on a form that r²SCAN puts within 0.03 J/m² of this one, so a lower one may well exist.", "r²SCAN": -1.86, "PBEsol": -2.0, "RPBE": -1.76}, {"member": "S", "r²SCAN": -2.31, "PBEsol": -2.33, "RPBE": -2.06}], "agreement": {"margin": 0.1, "all methods": {"on_each_member's_sign": {"agree": 7, "disagree": 0}, "on_each_pair's_order": {"agree": 20, "disagree": 0, "too_close_to_tell": 1}}, "PBEsol against r²SCAN": {"on_each_member's_sign": {"agree": 7, "disagree": 0}, "on_each_pair's_order": {"agree": 20, "disagree": 0, "too_close_to_tell": 1}, "mean_difference": 0.00857, "mean_absolute_difference_as_percent_of_the_mean_size": 4.4, "mean_absolute_difference_in_changes_between_members_as_percent_of_their_mean_size": 10.5}, "RPBE against r²SCAN": {"on_each_member's_sign": {"agree": 7, "disagree": 0}, "on_each_pair's_order": {"agree": 20, "disagree": 0, "too_close_to_tell": 1}, "mean_difference": 0.157, "mean_absolute_difference_as_percent_of_the_mean_size": 9.6, "mean_absolute_difference_in_changes_between_members_as_percent_of_their_mean_size": 7.2}}}]}